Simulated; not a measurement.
{"material": "amorphous Zn₁O₀.₇₃N₀.₁₈ on monolayer WS₂", "family": "amorphous insulators on monolayer channels", "design": {"channel": "WS2", "host": "Zn", "guest": null, "share": 0.3, "nitrogen": 0.2}, "what": "band alignment of amorphous Zn₁O₀.₇₃N₀.₁₈ and monolayer WS₂, as the mean of 16 stacks", "method": "A stack is periodic, with one perfect trigonal prismatic sheet of 12 formula units between the two faces of a film of the insulator. The film was melted and quenched alone by the learned potential PET-MAD, with every mass set to 25 u, and four hydrogens on each face, which extra anions balance (two H₂O in an oxide). Restraints kept it within 21 Å, the anions apart, and each hydrogen on an anion near its face. That potential, with D3's dispersion, laid the sheet on the film and set the stack's height. Then r²SCAN+rVV10 relaxed its atoms for up to about eight steps at Γ, and r²SCAN at one other k-point lined up the sheet and the film's middle by the potentials at their atoms. The insulator's edges are medians over 5 cells of the glass alone, which PET-MAD quenched and r²SCAN relaxed. They are from PBE0 with 1/ε∞ of exact exchange, in one snapshot of PET-MAD's zero-point and 300 K vibrations. The sheet is cut from the 2H crystal, as r²SCAN+rVV10 relaxes that. Its edges are the free sheet's in HSE06, each moved as spin–orbit coupling moves r²SCAN's. The code is our DFT code, but for the crystal, the spin–orbit shifts and the glass's ε∞, which are VASP's. The optical permittivity is from r²SCAN in VASP.", "check_against_measurements": {"summary": "This method failed its check, against 20 barriers for holes by photoemission on MoS₂ and WS₂ of one or more layers. A change of insulator was 1.31 eV off (root mean square), where 0.5 was allowed and predicting no change gives 1.28. The values were 1.0 eV off, and the worst, one each of TiO₂ and ZnO, 2.5 eV. Three changes of channel on silica were 0.95 eV off, against 0.57. Six conduction edges by internal photoemission were from 0.4 eV too low to 1.4 eV too high. These figures are from before hydrogen was tethered to the anions in the melt. The channel's gap, which the barrier for electrons subtracts, is unchecked, as are the density, the permittivity and the bonds.", "properties": {}}, "caveats": ["The barriers rest on the dipoles of the film's faces, which the potential and the assumed amount of hydrogen set, and the standard errors leave that out. The potential feels no long-range field, and nothing keeps a film unpolarised. So a stack's barriers are for the film's middle, between faces whose own can differ by 2 eV. An insulator that is grown on a sheet may meet it quite differently, and its screening of the sheet's gap isn't included.", "A stack has a gap if r²SCAN gives it over 0.3 eV at its one k-point. The others are averaged in, and the mean is unsound if they are the majority.", "By our own rule, a cell is partly crystallised if its cations' strongest Bragg peak is over half a perfect crystal's. Glassy ones have 0.15 to 0.4 of it, and some lie between.", "The hybrid's gaps of these glasses can miss those of real films by about 2 eV either way. Silica's is 9.9 eV against a measured 8.9 (Afanas'ev and Stesmans, 2000).", "The quick quench leaves defects in some films, such as molecules of water, or silicon with under four anions."], "percent_of_stacks_with_a_gap": 100.0, "channel_gap_ev": 2.09, "values": {"electron_barrier_ev": 0.245, "hole_barrier_ev": -0.177, "insulator_gap_ev": 2.159, "density_g_cm3": 5.049, "optical_permittivity": 4.873}, "standard_errors_of_sampling": {"electron_barrier_ev": 0.075, "hole_barrier_ev": 0.08, "insulator_gap_ev": 0.05, "density_g_cm3": 0.021, "optical_permittivity": 0.094}, "standard_deviation_between_stacks_ev": 0.287, "with_the_glass_edges_from": {"r2scan": {"electron_barrier_ev": -0.202, "hole_barrier_ev": -0.99}, "hse06": {"electron_barrier_ev": 0.128, "hole_barrier_ev": -0.329}, "dielectric_dependent_pbe0_at_rest": {"electron_barrier_ev": 0.322, "hole_barrier_ev": -0.111}}, "partly_crystallised_but_counted_with_the_rest": {"stacks": "0 of 16", "cells_of_the_glass": "0 of 5"}, "estimate_for_four_sheets": {"how": "No such stack was calculated. Four free sheets' edges are placed by the potentials at their outermost sheet's atoms, in the monolayer's line-up. They are from a 6×6 k-mesh, which can widen the gap by about 0.1 eV.", "electron_barrier_ev": 0.28, "hole_barrier_ev": 0.204, "channel_gap_ev": 1.674}, "definitions": "The barrier for holes is the channel's valence edge less the insulator's, and that for electrons is the insulator's conduction edge less the channel's. By our own rule, the glass's valence edge passes over one filled level for every 20 anions, which in oxides usually puts it 0.2 to 0.7 eV under the highest, and with nitrogen can put it further. Its conduction edge passes over up to as many empty levels that are spread over fewer than ten atoms.", "run_times": ["r²SCAN and HSE06 on the channel in our DFT code, 2 runs (3 to 12 atoms): 22 to 28 s each on 16 vCPUs (AMD EPYC, Intel Xeon).", "melt, quench and vibrations of the glass with PET-MAD, 6 runs (147 atoms): 2,649 to 4,424 s each on 4 vCPUs (AMD EPYC).", "r²SCAN relaxation of the glass in our DFT code, with no result: 371 s on 16 vCPUs (AMD EPYC).", "r²SCAN relaxation of the glass in our DFT code, 5 runs (147 atoms): 238 to 810 s each on 16 vCPUs (AMD EPYC, Intel Xeon).", "levels of the glass in our DFT code, once with HSE06 and twice with dielectric-dependent PBE0, 5 runs (147 atoms): 733 to 990 s each on 16 vCPUs (AMD EPYC).", "melt and quench of the film with PET-MAD, 16 runs (172 atoms): 2,183 to 4,288 s each on 4 vCPUs (AMD EPYC).", "relaxation of the sheet on the film with PET-MAD and D3, 16 runs (208 atoms): 386 to 976 s each on 4 vCPUs (AMD EPYC, Intel Xeon).", "r²SCAN+rVV10 relaxation of the stack in our DFT code, 16 runs (208 atoms): 102 to 219 s each on 16 vCPUs (AMD EPYC, Intel Xeon)."]}